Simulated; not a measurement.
{"series": "Capture at the levels of F_O–H_i in monoclinic HfO₂", "what_changes": "the charge", "about": "These values are gathered from the members' own records, and the series may have further members that aren't given here. A pair of members is compared in the methods that have both. The methods disagree on it if two put it in opposite orders, each by more than any stated margin, and it's otherwise too close to tell if one is within that margin. Signs are counted likewise. A percentage is null where the mean size is within the margin. Agreement between methods doesn't show that they're right.", "quantities": [{"quantity": "the level above the valence band, in eV", "methods_and_checks": ["DFT, in supercells of 120 to 224 sites, with the screened hybrid HSE06, r²SCAN with 1/ε∞ of exact exchange (DD-r²SCAN), the middle-range hybrid HISS and plain r²SCAN. Each has its own band edges and its own curves, along the line between the two charges' minima. A small v is a vacancy. HSE06's levels passed their lab check, missing 55 measured ones, mostly in Si, Ge and GaN, by 0.13 eV on average (10% of the gap), while HISS's and r²SCAN's failed it. HSE06's differences within a host missed by 0.14 eV, nearly their own mean size, its only three in oxides were about 0.4 eV too shallow, and no gate oxide or silicon nitride was checked."], "members": [{"member": "(+2/+1)", "note": "It lies on site 2 of O's 2 kinds (3 Hf at a mean 2.08 Å in the crystal). +1 is never the stable charge. Its own record has further notes.", "HSE06": 5.32, "DD-r²SCAN": 5.83, "HISS": 6.07, "r²SCAN": 4.45}, {"member": "(0/-1)", "note": "It lies on site 2 of O's 2 kinds (3 Hf at a mean 2.08 Å in the crystal). -1 is never the stable charge. It's outside the gap in r²SCAN.", "HSE06": 5.65, "DD-r²SCAN": 6.17, "HISS": 6.42, "r²SCAN": 4.77}], "agreement": {"margin": 0.03, "all methods": {"on_each_member's_sign": {"disagree": 0}, "on_each_pair's_order": {"disagree": 0}}, "DD-r²SCAN against HSE06": {"on_each_member's_sign": {"disagree": 0}, "on_each_pair's_order": {"disagree": 0}, "mean_difference": 0.515, "mean_absolute_difference_as_percent_of_the_mean_size": 9.4, "mean_absolute_difference_in_changes_between_members_as_percent_of_their_mean_size": 3.0}, "HISS against HSE06": {"on_each_member's_sign": {"disagree": 0}, "on_each_pair's_order": {"disagree": 0}, "mean_absolute_difference_as_percent_of_the_mean_size": 13.9, "mean_absolute_difference_in_changes_between_members_as_percent_of_their_mean_size": 6.1}, "r²SCAN against HSE06": {"on_each_member's_sign": {"disagree": 0}, "on_each_pair's_order": {"disagree": 0}, "mean_difference": -0.875, "mean_absolute_difference_as_percent_of_the_mean_size": 16.0, "mean_absolute_difference_in_changes_between_members_as_percent_of_their_mean_size": 3.0}}}, {"quantity": "the mean of the two charges' relaxation energies, in eV", "methods_and_checks": ["DFT, in supercells of 120 to 224 sites, with the screened hybrid HSE06, r²SCAN with 1/ε∞ of exact exchange (DD-r²SCAN), the middle-range hybrid HISS and plain r²SCAN. Each has its own band edges and its own curves, along the line between the two charges' minima. A small v is a vacancy. These missed their lab check: 20 in HSE06, mostly in GaN, were too large by 0.17 eV on average (53% of their mean), as an offset and not a factor, though changes within a host were good to 28%."], "members": [{"member": "(+2/+1)", "note": "It lies on site 2 of O's 2 kinds (3 Hf at a mean 2.08 Å in the crystal). +1 is never the stable charge. Its own record has further notes. HSE06's, DD-r²SCAN's, HISS's and r²SCAN's rest on an extended curve.", "HSE06": 0.88, "HISS": 1.02}, {"member": "(0/-1)", "note": "It lies on site 2 of O's 2 kinds (3 Hf at a mean 2.08 Å in the crystal). -1 is never the stable charge. HSE06's, DD-r²SCAN's, HISS's and r²SCAN's rest on an extended curve.", "HSE06": 0.9, "DD-r²SCAN": 1.01, "HISS": 1.03}]}, {"quantity": "the classical barrier to capturing an electron, in eV, where the level is in the gap and the curves give one under 2.5", "methods_and_checks": ["DFT, in supercells of 120 to 224 sites, with the screened hybrid HSE06, r²SCAN with 1/ε∞ of exact exchange (DD-r²SCAN), the middle-range hybrid HISS and plain r²SCAN. Each has its own band edges and its own curves, along the line between the two charges' minima. A small v is a vacancy. These missed their lab check: half of 16 in HSE06 were 0.12 to 2.3 eV where the measured activation energy is under 0.09, so a high one doesn't show that the real capture is slow."], "members": [{"member": "(+2/+1)", "note": "It lies on site 2 of O's 2 kinds (3 Hf at a mean 2.08 Å in the crystal). +1 is never the stable charge. Its own record has further notes. HSE06's, DD-r²SCAN's, HISS's and r²SCAN's rest on an extended curve.", "HSE06": 0.04, "DD-r²SCAN": 0.0, "HISS": 0.05, "r²SCAN": 0.08}, {"member": "(0/-1)", "note": "It lies on site 2 of O's 2 kinds (3 Hf at a mean 2.08 Å in the crystal). -1 is never the stable charge. HSE06's, DD-r²SCAN's and HISS's rest on an extended curve.", "DD-r²SCAN": 0.07}]}]}